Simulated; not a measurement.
{"formula": "SrRhF6", "space_group": "Fm-3m", "property": "band gap", "method": {"name": "HSE06, without phonons or spin–orbit coupling", "program": "dft", "known_error": "In our one test on a magnet of a 4d or 5d metal HSE06's gap was about 2 eV wider than the measured one, and in 44 magnetic insulators of 3d metals it missed by 0.7 eV on average."}, "notes": ["Whether the gap is direct is judged in the zone of the magnetic cell, which is twice as large as the crystal's primitive cell and folds its bands.", "An atomic sphere holds only a third to three quarters of a 4d or 5d ion's spin.", "The remaining notes are on the crystal's structure and ground state.", "r²SCAN can choose the wrong magnetic order, or give one to a crystal that really has none."], "caution": "The crystal's structure or ground state is in some doubt; see the notes after the results.", "structure": {"cell": {"a": 8.626}, "sites": [["Sr", "4a", 0, 0, 0], ["Rh", "4b", 0.5, 0.5, 0.5], ["F", "24e", 0.2784, 0, 0]], "relaxed_in": "r²SCAN", "starting_structure": "a calculated one from the Alexandria database"}, "values": {"band_gap_eV": 2.34, "gap_type": "direct", "least_direct_gap_eV": 2.34, "sizes_of_the_largest_moments_within_atomic_spheres_μB": {"Rh": 0.62}}, "ground_state": {"method": "r²SCAN", "program": "dft", "energy_above_hull_meV_per_atom": 53, "band_gap_eV": 0.5, "magnetic_order": "antiferromagnetic"}, "notes_on_the_results": {"notes": ["The remaining notes are on the crystal's structure and ground state.", "The crystal lies 53 meV per atom above another structure of this formula, one built by analogy with a form of BaIrF₆, in space group R-3.", "Another structure of this formula, one from the Materials Project in space group R-3m, lies 47 meV per atom below the crystal.", "A distortion to a lower symmetry shifts atoms by up to 0.04 Å, which is averaged out in the structure that is given.", "The ground state leaves out spin–orbit coupling, which is strong on Rh, and can change or remove the moments, and with them the order and any gap."]}, "run_times": {"this_property": ["HSE06 single point with band energies (16 atoms, 32 k-points, bands at 5 k-points, spin-polarised): 37 s on 16 vCPUs (AMD EPYC)."]}}